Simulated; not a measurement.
{"formula": "Sc2Fe6Ge3", "space_group": "P-62m", "property": "relaxed structure and formation energy", "method": {"name": "r²SCAN", "program": "dft", "known_error": "On magnetic metals in our tests, it missed measured formation enthalpies by 0.08 eV per atom and volumes by 2% on average. Its competing phases and elements may have used any of our builds. Put on one zero, their energies agreed within 0.13 meV per atom in nine of ten, but about one magnetic run in fifty ended in another state."}, "notes": ["A learned potential took the relaxation's first steps, and DFT finished it. No distortion of lower symmetry was looked for, except any that an order of spins or orbitals brings, so the crystal may be unstable against one.", "The hull is built from a list of measured and predicted phases of these elements, in the same method. Most of those were relaxed by a learned potential and then loosely by DFT, which in a few left the potential's cell as it was.", "In our tests the cohesive energies of 22 transition metals missed by 0.4 eV per atom on average, and a compound carries its elements' errors in proportion.", "The states at the Fermi level are averaged over about 0.1 eV.", "A label such as Fe1 counts that element's sites, in the structure's order.", "The formation energy is relative to hcp Sc (ferromagnetic in r²SCAN, unlike the real metal; the moments lower that metal by about 40 meV per Sc atom), ferromagnetic bcc Fe and diamond Ge.", "Our list of phases has no other structure of this formula, so none was compared.", "r²SCAN puts the magnetic metals Cr, Fe and Co too low in energy beside many of their compounds, so one that has been made can seem unstable, most of all where that element is among its competing phases. In our tests, the formation energies of CoSb, Co₂P, Zr₂Co, HfCo₂, FeGe, FeSi and Cr₃Si lay about 0.1 to 0.2 eV per atom above measured ones, but those of Pt's alloys with Cr or Fe (CrPt₃, FePt, FePt₃ and Fe₃Pt) lay about as far below.", "r²SCAN can give a metal moments that are too large, or that the real one lacks, and can choose the wrong order."], "caution": "Some of these results are doubtful; see the notes after them.", "values": {"formation_energy_eV_per_atom": -0.241, "energy_above_hull_meV_per_atom": 120, "cohesive_energy_eV_per_atom": 4.58, "band_gap_eV": 0.0, "states_at_fermi_level_per_eV_per_atom": 0.58, "unenhanced_sommerfeld_coefficient_mJ_per_K2_per_mol_of_atoms": 1.36, "density_g_per_cm3": 6.49, "volume_Å3_per_atom": 14.95, "magnetic_order": "antiferromagnetic", "kind_of_order_is_decided_in_this_method": true, "net_moment_μB_per_formula_unit": 0.0, "dimensions_of_bonding": 3, "is_polar": false, "nearest_neighbours_Å": {"Fe–Fe": 2.35, "Fe–Ge": 2.42, "Sc–Ge": 2.88}, "neighbours": {"Sc": "6 Ge at 2.88 Å and 9 Fe (3 at 2.90 and 6 at 3.34 Å)", "Fe1": "6 Fe (2 at 2.35 and 4 at 2.50 Å), 2 Ge at 2.47 Å and 2 Sc at 2.90 Å", "Fe2": "3 Ge (1 at 2.42 and 2 at 2.47 Å), 6 Fe (4 at 2.50 and 2 at 2.88 Å) and 4 Sc at 3.34 Å", "Ge": "5 Fe (1 at 2.42 and 4 at 2.47 Å) and 4 Sc at 2.88 Å"}, "shortest_distances_of_other_pairs_Å": {"Ge–Ge": 3.63, "Sc–Sc": 3.96}, "lowest_mixture_of_other_formulas": [{"formula": "Fe9Ge", "space_group": "C2/m", "share_of_atoms": 0.455, "formation_energy_eV_per_atom": -0.05, "structure_is_by_analogy": true}, {"formula": "ScGe", "space_group": "Cmcm", "share_of_atoms": 0.364, "formation_energy_eV_per_atom": -0.895, "structure_is_from": "the Materials Project"}, {"formula": "Fe3Ge", "space_group": "Pm-3m", "share_of_atoms": 0.182, "formation_energy_eV_per_atom": -0.075, "structure_is_from": "the Materials Project"}], "energy_above_that_mixture_meV_per_atom": 120}, "structure": {"cell": {"a": 6.925, "c": 3.96}, "sites": [["Sc", "2c", "1/3", "2/3", 0], ["Fe", "3f", 0.196, 0, 0], ["Fe", "3g", 0.7598, 0, 0.5], ["Ge", "3g", 0.4104, 0, 0.5]], "relaxed_in": "r²SCAN", "before_relaxation": {"source": "a calculated one from the Alexandria database", "space_group": "P-62m", "cell": {"a": 6.777, "c": 4.014}, "sites": [["Sc", "2c", "1/3", "2/3", 0], ["Fe", "3f", 0.1999, 0, 0], ["Fe", "3g", 0.7709, 0, 0.5], ["Ge", "3g", 0.4149, 0, 0.5]]}}, "notes_on_the_results": {"notes": ["In its magnetic order, a distortion strains the crystal by up to 0.5% and shifts atoms by up to 0.05 Å, which is averaged out in the structure that is given."]}, "run_times": {"relaxation_and_ground_state": ["The learned potential PET-OMat, first guess at the structure, which DFT may not use (11 atoms): 9 s on 4 vCPUs (AMD EPYC).", "r²SCAN single point, 5 runs (11 atoms): from 14 s (96 k-points, spin-polarised) to 48 s (637 k-points, spin-polarised) on 4 vCPUs (AMD EPYC), summing to 2.3 min.", "r²SCAN single point, 15 runs (spin-polarised): from 11 s (11 atoms, 360 k-points, light settings) to 54 s (22 atoms, 180 k-points, light settings) on 16 vCPUs (AMD EPYC), summing to 5.8 min.", "r²SCAN relaxation, 3 runs (spin-polarised): from 24 s (11 atoms, 360 k-points, 7 steps) to 2.3 min (22 atoms, 112 k-points, 9 steps) on 16 vCPUs (AMD EPYC), summing to 3.6 min.", "r²SCAN single point with band energies (22 atoms, 270 k-points, bands at 147 k-points, spin-polarised): 1.7 min on 16 vCPUs (AMD EPYC).", "Together these used 3.1 vCPU-hours."]}}